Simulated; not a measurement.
{"formula": "Hf3TiO8", "space_group": "P-1", "property": "thermal expansion", "method": {"name": "the quasi-harmonic approximation to first order (Grüneisen's relation), by finite displacements in r²SCAN", "program": "The DFT code for the forces and stresses, with our own scripts for the phonons and their sums", "known_error": "In our test of r²SCAN on 31 insulators without moments, mostly simple and all bonded in three dimensions, the mean coefficient near 300 K was typically 9% from the measured one, and nine in ten were within 20%, while the seven whose axes were compared, all uniaxial, were typically 1 × 10⁻⁶/K off along an axis and 4 at worst, which a crystal that expands more may exceed."}, "notes": ["The phonons are frozen waves at 4 special wavevectors, in supercells of up to 48 atoms, with the crystal pulled and pushed by up to 0.8%.", "The modes and the stiffness are kept as at 0 K, so above 300 K a real crystal's coefficient usually rises further than these do.", "The listed modes are at the volume of 0 K, and their Grüneisen parameters are for pressure from all sides. A single mode's is less sure than a group's, above all at a low frequency.", "Left out are defects, melting and other changes of phase, and any anharmonicity beyond the modes' shift with strain.", "A mean coefficient is over the directions, and at one temperature unless a range is named. The bulk moduli are Reuss's bound. Those at 0 and 300 K are the static lattice's at those temperatures' volumes, so they have only the softening that comes from swelling. The modes are grouped by frequency, and their Grüneisen parameters are weighted by heat capacity. Those, the thermal pressures and any compliances are at the volume of 0 K with zero-point motion, and the mean coefficient is the thermal pressure over three times the modulus there.", "Wavevectors q are in the reciprocal axes of the conventional cell.", "The values leave out spin–orbit coupling.", "The remaining notes are on the crystal's structure and ground state.", "In a wide-gap oxide of Ti, V, Nb, Ta, Mo or W, the gap in r²SCAN is typically 0 to 15% below the measured edge of absorption, by our tests."], "caution": "Some of these results are doubtful; see the notes after them.", "values": {"mean_linear_expansion_at_300_K_1e-6_per_K": 8.8, "expansion_by_axis_at_300_K_1e-6_per_K": {"a": 8.4, "b": 17.3, "c": -2.6}, "principal_expansions_at_300_K_1e-6_per_K": [-7.5, 4.1, 30], "mean_linear_expansion_by_temperature_1e-6_per_K": {"100 K": 4.4, "200 K": 7.4, "300 K": 8.8, "400 K": 9.5, "500 K": 9.9, "700 K": 10.3, "1000 K": null, "1300 K": null}, "mean_linear_expansion_from_300_to_1000_K_1e-6_per_K": null, "fully_quasi_harmonic_expansion_at_300_K_1e-6_per_K": null, "mean_gruneisen_parameter_at_300_K": 1.65, "mean_frequency_by_third_of_the_modes_cm-1": {"lowest": 155, "middle": 357, "highest": 606}, "gruneisen_parameter_by_third_of_the_modes": {"lowest": 2.2, "middle": 1.4, "highest": 0.9}, "part_of_mean_expansion_by_third_of_the_modes_1e-6_per_K": {"lowest": 5.0, "middle": 2.6, "highest": 1.2}, "thermal_pressure_at_300_K_MPa_per_K": 4.6, "zero_point_swelling_percent_of_volume": 0.67, "volume_at_300_K_Å3_per_atom": 11.26, "density_at_300_K_g_per_cm3": 8.74, "static_bulk_modulus_GPa": 182, "bulk_modulus_at_0_K_GPa": 175, "bulk_modulus_at_300_K_GPa": 160, "heat_capacity_at_constant_pressure_at_300_K_J_per_K_mol_atoms": 19.0, "specific_heat_at_300_K_J_per_g_K": 0.321, "calculated_wavevectors": [{"at": "q = (0, 0, 1/2)", "percent_of_zone": 25.0, "modes_as_cm-1_and_gruneisen_parameter": [[45, 2.7], [47, 2.9], [54, 4.8], [59, 3.1], [98, 2.7], [104, 2.4], [112, 3.2], [115, 6.8], [118, 1.5], [128, 1.1], [136, 1.4], [144, 1.8], [155, 2.4], [161, 1.1], [167, 1.6], [167, 0.1], [178, 2.52], [182, 1.24], [190, 3.26], [197, 1.5], [207, 6.08], [220, 1.56], [247, 2.69], [252, 1.32], [253, 1.54], [269, 1.54], [281, 2.24], [284, 2.15], [295, 1.0], [295, 2.55], [305, 1.82], [311, 0.71], [316, 1.0], [323, 0.46], [329, 1.47], [336, 1.2], [349, 0.94], [350, 1.04], [357, 1.25], [369, 0.93], [376, 1.71], [386, 1.78], [392, 1.76], [397, 1.67], [429, 1.41], [430, 1.57], [470, 0.33], [477, 0.36], [486, 0.83], [496, 0.7], [503, 0.76], [504, 0.73], [518, 0.63], [525, 0.83], [534, 1.36], [544, 1.39], [555, 1.3], [558, 0.79], [567, 1.31], [586, 0.93], [590, 0.75], [593, 1.53], [608, 1.2], [642, 1.18], [695, 0.97], [717, 0.69], [721, 1.38], [741, 0.81], [752, 0.71], [765, 0.96], [777, 0.64], [780, 0.66]]}, {"at": "q = (0, 1/2, 1/2)", "percent_of_zone": 25.0, "modes_as_cm-1_and_gruneisen_parameter": [[66, 14.0], [81, 5.0], [88, 1.9], [103, 2.6], [107, 2.0], [116, 1.8], [123, 1.2], [125, 0.8], [133, 2.0], [135, 3.0], [139, 1.9], [149, 2.8], [166, 1.7], [168, 1.8], [181, 2.21], [184, -0.1], [196, 1.43], [201, 0.79], [205, 1.04], [213, 1.71], [219, 1.21], [234, 3.96], [241, 3.25], [251, 0.43], [258, 1.81], [269, 0.89], [275, 1.64], [284, 1.53], [287, 0.73], [289, 2.19], [296, 0.63], [297, 1.08], [325, 0.93], [335, 1.0], [354, 2.16], [358, 2.12], [366, 1.49], [376, 1.94], [382, 0.73], [393, 1.06], [400, 1.12], [421, 1.72], [424, 0.99], [439, 0.34], [450, 1.33], [455, 1.07], [466, 1.12], [466, 1.46], [469, 1.27], [483, 0.99], [495, 1.63], [495, 0.21], [499, 0.61], [505, 1.12], [506, 0.91], [506, 1.37], [537, 1.12], [567, 1.11], [579, 0.83], [580, 1.17], [589, 0.61], [599, 1.42], [618, 1.21], [630, 0.46], [674, 1.0], [693, 0.98], [696, 1.01], [710, 0.39], [742, 1.04], [751, 0.72], [764, 0.85], [769, 0.73]]}, {"at": "q = (1/2, 0, 1/2)", "percent_of_zone": 25.0, "modes_as_cm-1_and_gruneisen_parameter": [[72, 11.0], [73, 6.9], [90, 2.5], [98, 0.7], [108, 0.7], [109, 3.1], [113, 3.4], [124, 2.2], [127, 1.4], [130, 1.8], [138, 1.4], [141, 1.9], [152, 4.0], [161, 2.9], [170, -0.25], [172, -0.09], [186, 2.0], [199, 1.51], [203, 1.42], [204, 1.33], [217, 1.66], [219, 3.61], [241, 0.86], [247, 0.93], [255, 1.6], [266, 2.94], [272, 2.87], [288, 1.36], [290, 1.8], [291, 1.41], [297, 1.23], [308, 0.72], [327, 0.67], [330, 1.87], [336, 2.03], [339, 2.51], [355, 0.85], [356, 2.14], [366, 1.96], [370, 0.73], [391, 1.29], [403, 1.15], [405, 0.37], [420, 0.63], [431, 1.57], [432, 1.13], [454, 1.26], [460, 0.68], [461, 0.83], [475, 1.33], [481, 0.16], [513, 0.59], [518, 1.32], [535, 0.69], [537, 1.3], [543, 1.24], [561, 1.55], [565, 1.32], [565, 1.2], [571, 1.31], [577, 0.99], [588, 0.88], [606, 0.93], [612, 0.49], [666, 0.32], [682, 0.98], [689, 1.08], [722, 0.55], [762, 1.03], [769, 1.21], [777, 1.06], [795, 0.74]]}, {"at": "q = (1/2, 1/2, 1/2)", "percent_of_zone": 25.0, "modes_as_cm-1_and_gruneisen_parameter": [[94, 3.6], [98, 2.2], [101, 2.2], [106, 1.1], [108, 2.2], [112, 1.9], [116, 1.7], [122, 1.2], [130, 2.0], [131, 1.4], [145, 1.1], [147, 1.7], [150, 1.7], [158, 1.9], [163, 1.9], [181, 0.84], [197, 3.35], [203, 1.25], [205, 0.54], [219, -1.32], [230, -0.16], [242, 1.66], [243, 1.98], [253, 2.77], [274, 1.29], [280, 1.42], [281, 2.7], [295, 2.43], [297, 1.12], [305, 1.16], [312, 1.69], [324, 1.55], [328, 1.12], [328, 1.28], [362, 1.61], [362, 1.97], [378, 1.79], [380, 1.55], [388, 1.02], [390, 1.64], [400, 1.87], [420, 0.66], [424, 0.76], [434, 0.89], [452, 1.41], [454, 0.61], [462, 0.85], [465, 0.99], [475, 1.44], [477, 1.17], [499, 0.91], [504, 0.74], [510, 1.34], [512, 1.49], [527, 1.1], [530, -0.07], [533, 1.2], [535, 1.27], [550, 0.9], [556, 0.99], [565, 1.66], [584, 1.01], [589, 0.75], [595, 0.91], [674, 1.24], [686, 0.55], [693, 0.33], [694, 0.36], [759, 1.32], [765, 1.16], [771, 0.77], [784, 0.75]]}]}, "structure": {"cell": {"a": 5.044, "b": 5.26, "c": 10.203, "alpha": 90.66, "beta": 90.83, "gamma": 99.17}, "sites": [["Hf", "2i", 0.2154, 0.2859, 0.4804], ["Hf", "2i", 0.2183, 0.2916, 0.9786], ["Hf", "2i", 0.2201, 0.794, 0.7704], ["Ti", "2i", 0.2484, 0.7938, 0.2731], ["O", "2i", 0.0391, 0.0346, 0.6243], ["O", "2i", 0.0505, 0.0217, 0.1219], ["O", "2i", 0.0613, 0.533, 0.6248], ["O", "2i", 0.0633, 0.5293, 0.1342], ["O", "2i", 0.4273, 0.6471, 0.407], ["O", "2i", 0.426, 0.6567, 0.9168], ["O", "2i", 0.4337, 0.137, 0.3383], ["O", "2i", 0.4449, 0.16, 0.8323]], "relaxed_in": "r²SCAN", "starting_structure": "an ordered model of a disordered alloy, made by putting other elements into a structure from the Materials Project or the Crystallography Open Database and relaxing it with the learned potential PET-OMat"}, "ground_state": {"method": "r²SCAN", "program": "dft", "energy_above_hull_meV_per_atom": 27, "magnetic_order": "none"}, "notes_on_the_results": {"notes": ["As a check, a set that samples the zone more coarsely (2 special wavevectors, in supercells of up to 48 atoms) gives a mean coefficient of 9.3 × 10⁻⁶/K and a mean Grüneisen parameter of 1.76. In one direction the two sets' coefficients differ by up to 2.1 × 10⁻⁶/K. Both sets were chosen from the lattice alone, since none of the learned potentials could guide the choice.", "By 1000 K its length in one direction has changed by over 1.7%, beyond which this first-order theory isn't trusted. At face value, and if the crystal stays solid, its mean coefficients in 10⁻⁶/K are 10.5 at 1000 K, 10.6 at 1300 K and an average of 10.0 from 300 to 1000 K, none of which is counted as a result.", "The full quasi-harmonic approximation, which lets the crystal soften as it swells, gives 14.2 × 10⁻⁶/K, which differs by over 15%, and so isn't counted as a result. In our test on alkali halides it was 30 to 60% above measurement in PBEsol, and 10 to 25% in r²SCAN, while the first-order value was within 10% in both. Here the full approximation takes each frequency as a straight line in the strain. In our test on seven cubic crystals, a fifth to a third of its rise over the first-order value came from that simplification.", "In the coarser set of wavevectors, the Grüneisen parameters of the groups of modes differ by up to 0.22, and their mean frequencies by up to 3%.", "Modes with a negative Grüneisen parameter cancel under 1% of what the rest adds to the mean coefficient. In the coarser set that share is 0%.", "In so low a symmetry the expansion's principal directions needn't be the cell's axes. That of the lowest coefficient lies at 61° to a, 84° to b and 29° to c, and that of the highest at 59° to a, 44° to b and 74° to c. At the rate that holds at 300 K, α changes by +0.48°, β changes by +0.99° and γ changes by −1.33° for each 1000 K.", "In DFT the crystal has no imaginary mode at the wavevectors that were calculated for these numbers, at the volume that it has at rest. But in the learned potentials PET-OMAD, PET-MAD and PET-OMat, which relax the structure in place of DFT, the crystal has imaginary modes of 45i, 59i and 45i cm⁻¹ at rest or under a slight strain. None of the distortions that DFT tried, frozen in with nothing relaxed, lowers its energy noticeably. If it has a very soft mode after all, so few wavevectors miss what that adds.", "A separate calculation of its harmonic spectrum, by frozen waves, found no imaginary mode at its own wavevectors."]}, "run_times": {"this_property": ["The learned potential PET-OMAD, relaxation, and quasi-harmonic phonons in supercells (24-atom unit cell): 5.8 min on 16 vCPUs (AMD EPYC).", "The learned potential PET-MAD, relaxation, and quasi-harmonic phonons in supercells (24-atom unit cell): 7.2 min on 16 vCPUs (AMD EPYC).", "The learned potential PET-OMat, relaxation, and quasi-harmonic phonons in supercells (24-atom unit cell): 3.0 min on 16 vCPUs (Intel Xeon).", "The learned potential PET-MAD, search for soft phonons and shears in small supercells, with nothing relaxed (24-atom unit cell, 8 irreducible q-points): 1.7 min on 4 vCPUs (AMD EPYC).", "The learned potential PET-OMat, search for soft phonons and shears in small supercells, with nothing relaxed (24-atom unit cell, 8 irreducible q-points): 73 s on 4 vCPUs (AMD EPYC).", "r²SCAN single point, 1909 runs: from 12 s (24 atoms, 96 k-points) to 1.7 min (48 atoms, 36 k-points) on 16 vCPUs (AMD EPYC), summing to 25 h.", "Together these used 406 vCPU-hours."]}}